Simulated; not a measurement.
{"series": "dissociative adsorption, as the site's atoms change (reaction: SiH₂Cl₂(g) → SiHCl₂* + H*; crystal: Si₀.₇₅Ge₀.₂₅; face: (001)-2×1; cover of the other sites: none; site: the two atoms of one dimer; strain: that of growth on Si)", "what_changes": "the site's atoms", "about": "These values are gathered from the members' own records, and the series may have further members that aren't given here. A pair of members is compared in the methods that have both. The methods disagree on it if two put it in opposite orders, each by more than any stated margin, and it's otherwise too close to tell if one is within that margin. Signs are counted likewise. A percentage is null where the mean size is within the margin. Agreement between methods doesn't show that they're right.", "quantities": [{"quantity": "the barrier from the lowest earlier minimum on the surface to the saddle, in eV", "methods_and_checks": ["Plane-wave PAW DFT on slabs in the DFT code, with no zero-point terms. A learned potential proposed the structures, r²SCAN+rVV10 converged them, and any other method is a single point on those. This sort of step missed our check against measurements. Against 3 measured activation energies of hydrides' and HCl's sticking on Si(001) and Ge(001), with zero-point terms added and the lowest of our mechanisms for each, r²SCAN+rVV10 was off by 0.33 eV on average (98% of their mean size), and too low in each. On the same structures the error was 0.26 eV (77%) in HSE06-D3(BJ), 0.21 eV (62%) in rev-vdW-DF2, 0.19 eV (57%) in RPBE. An apparent activation energy of sticking is only a rough measure of the saddle's energy from the gas. RPBE has no dispersion term, so can put a state that dispersion binds, as it does a large adsorbed molecule, far too high. The methods' agreement is therefore also counted without it."], "members": [{"member": "at the two atoms of one dimer (bare Ge and bare Ge)", "r²SCAN+rVV10": 0.59, "HSE06-D3(BJ)": 0.67, "rev-vdW-DF2": 0.67, "RPBE": 0.67}, {"member": "at the two atoms of one dimer (bare Si and bare Ge)", "r²SCAN+rVV10": 0.43, "HSE06-D3(BJ)": 0.49, "rev-vdW-DF2": 0.51, "RPBE": 0.49}, {"member": "at the two atoms of one dimer (bare Si and bare Si)", "r²SCAN+rVV10": 0.32, "HSE06-D3(BJ)": 0.36, "rev-vdW-DF2": 0.36, "RPBE": 0.32}], "agreement": {"margin": 0.03, "all methods but RPBE": {"on_each_member's_sign": {"agree": 3, "disagree": 0}, "on_each_pair's_order": {"agree": 3, "disagree": 0}}, "all methods": {"on_each_member's_sign": {"agree": 3, "disagree": 0}, "on_each_pair's_order": {"agree": 3, "disagree": 0}}, "HSE06-D3(BJ) against r²SCAN+rVV10": {"on_each_member's_sign": {"agree": 3, "disagree": 0}, "on_each_pair's_order": {"agree": 3, "disagree": 0}, "mean_difference": 0.06, "mean_absolute_difference_as_percent_of_the_mean_size": 13.4, "mean_absolute_difference_in_changes_between_members_as_percent_of_their_mean_size": 14.8}, "rev-vdW-DF2 against r²SCAN+rVV10": {"on_each_member's_sign": {"agree": 3, "disagree": 0}, "on_each_pair's_order": {"agree": 3, "disagree": 0}, "mean_difference": 0.0667, "mean_absolute_difference_as_percent_of_the_mean_size": 14.9, "mean_absolute_difference_in_changes_between_members_as_percent_of_their_mean_size": 14.8}, "RPBE against r²SCAN+rVV10": {"on_each_member's_sign": {"agree": 3, "disagree": 0}, "on_each_pair's_order": {"agree": 3, "disagree": 0}, "mean_difference": 0.0467, "mean_absolute_difference_as_percent_of_the_mean_size": 10.4, "mean_absolute_difference_in_changes_between_members_as_percent_of_their_mean_size": 29.6}}}, {"quantity": "the largest rise on the whole way from the reactants to the products, any desorption included, in eV", "methods_and_checks": ["Plane-wave PAW DFT on slabs in the DFT code, with no zero-point terms. A learned potential proposed the structures, r²SCAN+rVV10 converged them, and any other method is a single point on those. This sort of step missed our check against measurements. Against 3 measured activation energies of hydrides' and HCl's sticking on Si(001) and Ge(001), with zero-point terms added and the lowest of our mechanisms for each, r²SCAN+rVV10 was off by 0.33 eV on average (98% of their mean size), and too low in each. On the same structures the error was 0.26 eV (77%) in HSE06-D3(BJ), 0.21 eV (62%) in rev-vdW-DF2, 0.19 eV (57%) in RPBE. An apparent activation energy of sticking is only a rough measure of the saddle's energy from the gas. RPBE has no dispersion term, so can put a state that dispersion binds, as it does a large adsorbed molecule, far too high. The methods' agreement is therefore also counted without it."], "members": [{"member": "at the two atoms of one dimer (bare Ge and bare Ge)", "r²SCAN+rVV10": 0.59, "HSE06-D3(BJ)": 0.67, "rev-vdW-DF2": 0.67, "RPBE": 0.84}, {"member": "at the two atoms of one dimer (bare Si and bare Ge)", "r²SCAN+rVV10": 0.43, "HSE06-D3(BJ)": 0.49, "rev-vdW-DF2": 0.51, "RPBE": 0.67}, {"member": "at the two atoms of one dimer (bare Si and bare Si)", "r²SCAN+rVV10": 0.32, "HSE06-D3(BJ)": 0.36, "rev-vdW-DF2": 0.36, "RPBE": 0.59}], "agreement": {"margin": 0.03, "all methods but RPBE": {"on_each_member's_sign": {"agree": 3, "disagree": 0}, "on_each_pair's_order": {"agree": 3, "disagree": 0}}, "all methods": {"on_each_member's_sign": {"agree": 3, "disagree": 0}, "on_each_pair's_order": {"agree": 3, "disagree": 0}}, "HSE06-D3(BJ) against r²SCAN+rVV10": {"on_each_member's_sign": {"agree": 3, "disagree": 0}, "on_each_pair's_order": {"agree": 3, "disagree": 0}, "mean_difference": 0.06, "mean_absolute_difference_as_percent_of_the_mean_size": 13.4, "mean_absolute_difference_in_changes_between_members_as_percent_of_their_mean_size": 14.8}, "rev-vdW-DF2 against r²SCAN+rVV10": {"on_each_member's_sign": {"agree": 3, "disagree": 0}, "on_each_pair's_order": {"agree": 3, "disagree": 0}, "mean_difference": 0.0667, "mean_absolute_difference_as_percent_of_the_mean_size": 14.9, "mean_absolute_difference_in_changes_between_members_as_percent_of_their_mean_size": 14.8}, "RPBE against r²SCAN+rVV10": {"on_each_member's_sign": {"agree": 3, "disagree": 0}, "on_each_pair's_order": {"agree": 3, "disagree": 0}, "mean_difference": 0.253, "mean_absolute_difference_as_percent_of_the_mean_size": 56.7, "mean_absolute_difference_in_changes_between_members_as_percent_of_their_mean_size": 11.1}}}, {"quantity": "the saddle's energy from the gas, in eV", "methods_and_checks": ["Plane-wave PAW DFT on slabs in the DFT code, with no zero-point terms. A learned potential proposed the structures, r²SCAN+rVV10 converged them, and any other method is a single point on those. This sort of step missed our check against measurements. Against 3 measured activation energies of hydrides' and HCl's sticking on Si(001) and Ge(001), with zero-point terms added and the lowest of our mechanisms for each, r²SCAN+rVV10 was off by 0.33 eV on average (98% of their mean size), and too low in each. On the same structures the error was 0.26 eV (77%) in HSE06-D3(BJ), 0.21 eV (62%) in rev-vdW-DF2, 0.19 eV (57%) in RPBE. An apparent activation energy of sticking is only a rough measure of the saddle's energy from the gas. RPBE has no dispersion term, so can put a state that dispersion binds, as it does a large adsorbed molecule, far too high. The methods' agreement is therefore also counted without it."], "members": [{"member": "at the two atoms of one dimer (bare Ge and bare Ge)", "r²SCAN+rVV10": 0.12, "HSE06-D3(BJ)": 0.05, "rev-vdW-DF2": 0.23, "RPBE": 0.84}, {"member": "at the two atoms of one dimer (bare Si and bare Ge)", "r²SCAN+rVV10": -0.05, "HSE06-D3(BJ)": -0.15, "rev-vdW-DF2": 0.05, "RPBE": 0.67}, {"member": "at the two atoms of one dimer (bare Si and bare Si)", "r²SCAN+rVV10": -0.08, "HSE06-D3(BJ)": -0.22, "rev-vdW-DF2": -0.01, "RPBE": 0.59}], "agreement": {"margin": 0.03, "all methods but RPBE": {"on_each_member's_sign": {"agree": 1, "disagree": 1, "too_close_to_tell": 1}, "on_each_pair's_order": {"agree": 2, "disagree": 0, "too_close_to_tell": 1}}, "all methods": {"on_each_member's_sign": {"agree": 1, "disagree": 2}, "on_each_pair's_order": {"agree": 2, "disagree": 0, "too_close_to_tell": 1}}, "HSE06-D3(BJ) against r²SCAN+rVV10": {"on_each_member's_sign": {"agree": 3, "disagree": 0}, "on_each_pair's_order": {"agree": 2, "disagree": 0, "too_close_to_tell": 1}, "mean_difference": -0.103, "mean_absolute_difference_as_percent_of_the_mean_size": 124.0, "mean_absolute_difference_in_changes_between_members_as_percent_of_their_mean_size": 35.0}, "rev-vdW-DF2 against r²SCAN+rVV10": {"on_each_member's_sign": {"agree": 1, "disagree": 1, "too_close_to_tell": 1}, "on_each_pair's_order": {"agree": 2, "disagree": 0, "too_close_to_tell": 1}, "mean_difference": 0.0933, "mean_absolute_difference_as_percent_of_the_mean_size": 112.0, "mean_absolute_difference_in_changes_between_members_as_percent_of_their_mean_size": 20.0}, "RPBE against r²SCAN+rVV10": {"on_each_member's_sign": {"agree": 1, "disagree": 2}, "on_each_pair's_order": {"agree": 2, "disagree": 0, "too_close_to_tell": 1}, "mean_difference": 0.703, "mean_absolute_difference_as_percent_of_the_mean_size": 844.0, "mean_absolute_difference_in_changes_between_members_as_percent_of_their_mean_size": 25.0}}}, {"quantity": "the adsorption energy, in eV", "methods_and_checks": ["Plane-wave PAW DFT on slabs in the DFT code, with no zero-point terms. A learned potential proposed the structures, r²SCAN+rVV10 converged them, and any other method is a single point on those. This sort of step missed our check against measurements. Against 3 measured activation energies of hydrides' and HCl's sticking on Si(001) and Ge(001), with zero-point terms added and the lowest of our mechanisms for each, r²SCAN+rVV10 was off by 0.33 eV on average (98% of their mean size), and too low in each. On the same structures the error was 0.26 eV (77%) in HSE06-D3(BJ), 0.21 eV (62%) in rev-vdW-DF2, 0.19 eV (57%) in RPBE. An apparent activation energy of sticking is only a rough measure of the saddle's energy from the gas. RPBE has no dispersion term, so can put a state that dispersion binds, as it does a large adsorbed molecule, far too high. The methods' agreement is therefore also counted without it."], "members": [{"member": "at the two atoms of one dimer (bare Ge and bare Ge)", "r²SCAN+rVV10": -0.47, "HSE06-D3(BJ)": -0.62, "rev-vdW-DF2": -0.44, "RPBE": 0.17}, {"member": "at the two atoms of one dimer (bare Si and bare Ge)", "r²SCAN+rVV10": -0.48, "HSE06-D3(BJ)": -0.64, "rev-vdW-DF2": -0.46, "RPBE": 0.18}, {"member": "at the two atoms of one dimer (bare Si and bare Si)", "r²SCAN+rVV10": -0.41, "HSE06-D3(BJ)": -0.58, "rev-vdW-DF2": -0.37, "RPBE": 0.27}], "agreement": {"margin": 0.03, "all methods but RPBE": {"on_each_member's_sign": {"agree": 3, "disagree": 0}, "on_each_pair's_order": {"agree": 2, "disagree": 0, "too_close_to_tell": 1}}, "all methods": {"on_each_member's_sign": {"agree": 0, "disagree": 3}, "on_each_pair's_order": {"agree": 2, "disagree": 0, "too_close_to_tell": 1}}, "HSE06-D3(BJ) against r²SCAN+rVV10": {"on_each_member's_sign": {"agree": 3, "disagree": 0}, "on_each_pair's_order": {"agree": 2, "disagree": 0, "too_close_to_tell": 1}, "mean_difference": -0.16, "mean_absolute_difference_as_percent_of_the_mean_size": 35.3, "mean_absolute_difference_in_changes_between_members_as_percent_of_their_mean_size": 28.6}, "rev-vdW-DF2 against r²SCAN+rVV10": {"on_each_member's_sign": {"agree": 3, "disagree": 0}, "on_each_pair's_order": {"agree": 2, "disagree": 0, "too_close_to_tell": 1}, "mean_difference": 0.03, "mean_absolute_difference_as_percent_of_the_mean_size": 6.6, "mean_absolute_difference_in_changes_between_members_as_percent_of_their_mean_size": 28.6}, "RPBE against r²SCAN+rVV10": {"on_each_member's_sign": {"agree": 0, "disagree": 3}, "on_each_pair's_order": {"agree": 2, "disagree": 0, "too_close_to_tell": 1}, "mean_difference": 0.66, "mean_absolute_difference_as_percent_of_the_mean_size": 145.6, "mean_absolute_difference_in_changes_between_members_as_percent_of_their_mean_size": 57.1}}}, {"quantity": "the reaction energy, in eV", "methods_and_checks": ["Plane-wave PAW DFT on slabs in the DFT code, with no zero-point terms. A learned potential proposed the structures, r²SCAN+rVV10 converged them, and any other method is a single point on those. This sort of step missed our check against measurements. Against 3 measured activation energies of hydrides' and HCl's sticking on Si(001) and Ge(001), with zero-point terms added and the lowest of our mechanisms for each, r²SCAN+rVV10 was off by 0.33 eV on average (98% of their mean size), and too low in each. On the same structures the error was 0.26 eV (77%) in HSE06-D3(BJ), 0.21 eV (62%) in rev-vdW-DF2, 0.19 eV (57%) in RPBE. An apparent activation energy of sticking is only a rough measure of the saddle's energy from the gas. RPBE has no dispersion term, so can put a state that dispersion binds, as it does a large adsorbed molecule, far too high. The methods' agreement is therefore also counted without it."], "members": [{"member": "at the two atoms of one dimer (bare Ge and bare Ge)", "r²SCAN+rVV10": -1.8, "HSE06-D3(BJ)": -1.96, "rev-vdW-DF2": -1.49, "RPBE": -0.78}, {"member": "at the two atoms of one dimer (bare Si and bare Ge)", "r²SCAN+rVV10": -2.11, "HSE06-D3(BJ)": -2.26, "rev-vdW-DF2": -1.83, "RPBE": -1.12}, {"member": "at the two atoms of one dimer (bare Si and bare Si)", "r²SCAN+rVV10": -2.41, "HSE06-D3(BJ)": -2.56, "rev-vdW-DF2": -2.19, "RPBE": -1.5}], "agreement": {"margin": 0.03, "all methods but RPBE": {"on_each_member's_sign": {"agree": 3, "disagree": 0}, "on_each_pair's_order": {"agree": 3, "disagree": 0}}, "all methods": {"on_each_member's_sign": {"agree": 3, "disagree": 0}, "on_each_pair's_order": {"agree": 3, "disagree": 0}}, "HSE06-D3(BJ) against r²SCAN+rVV10": {"on_each_member's_sign": {"agree": 3, "disagree": 0}, "on_each_pair's_order": {"agree": 3, "disagree": 0}, "mean_difference": -0.153, "mean_absolute_difference_as_percent_of_the_mean_size": 7.3, "mean_absolute_difference_in_changes_between_members_as_percent_of_their_mean_size": 1.6}, "rev-vdW-DF2 against r²SCAN+rVV10": {"on_each_member's_sign": {"agree": 3, "disagree": 0}, "on_each_pair's_order": {"agree": 3, "disagree": 0}, "mean_difference": 0.27, "mean_absolute_difference_as_percent_of_the_mean_size": 12.8, "mean_absolute_difference_in_changes_between_members_as_percent_of_their_mean_size": 14.8}, "RPBE against r²SCAN+rVV10": {"on_each_member's_sign": {"agree": 3, "disagree": 0}, "on_each_pair's_order": {"agree": 3, "disagree": 0}, "mean_difference": 0.973, "mean_absolute_difference_as_percent_of_the_mean_size": 46.2, "mean_absolute_difference_in_changes_between_members_as_percent_of_their_mean_size": 18.0}}}]}